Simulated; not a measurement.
{"formula": "Pb2CoPaS5", "space_group": "Cmc2_1", "property": "magnetic ground state among collinear orders", "method": {"name": "r²SCAN", "program": "dft", "known_error": "On insulators without a U in our tests, it told rightly whether a magnet has a net moment or is an antiferromagnet in 124 of 135, missed measured ordered moments by 0.4 μB on average, and gave an order to 9 of 22 that really have none. Its competing phases and elements may have used any of our builds. Put on one zero, their energies agreed within 0.13 meV per atom in nine of ten, but about one magnetic run in fifty ended in another state."}, "notes": ["The moments are spins alone, and a site's is that within a sphere whose radius is about 0.4 of its atom's shortest bond.", "The values with spin–orbit coupling rest on a further run, with no atom moved and the spins started along c. All the others leave it out.", "Few compounds of Pa have been made, so a missing competing phase is likelier than usual.", "The ground state's band edges weren't searched for again with spin–orbit coupling, so its gap with that may be too wide. The ground state's two gaps alone don't show whether spin–orbit coupling has inverted the bands.", "r²SCAN's large moments can open a gap in a chalcogenide or pnictide of Fe, Co or Ni that is really a metal, as FeSe is, though a real gap may also be over twice as wide."], "caution": "Some of these results are doubtful; see the notes after them.", "values": {"magnetic_order": "antiferromagnetic", "kind_of_order_is_decided_in_this_method": true, "net_moment_μB_per_formula_unit": 0.0, "site_moments_μB": {"Co": [1.93, -1.93]}, "with_spin_orbit": {"sizes_of_spin_moments_μB": {"Co": 1.93}}, "without_it_on_the_same_k_points": {"sizes_of_spin_moments_μB": {"Co": 1.93}}, "list_of_orders": [{"order": "the ground state's order (spins opposed in all of the Co–Co pairs at 3.95 Å, none at 6.73 Å and half at 8.83 Å)", "energy_meV_per_magnetic_atom": -6.2}, {"order": "spins opposed in all of the Co–Co pairs at 3.95 Å, half at 6.73 Å and half at 8.83 Å", "energy_meV_per_magnetic_atom": -5.9}, {"order": "spins opposed in all of the Co–Co pairs at 3.95 Å, all at 6.73 Å and half at 8.83 Å", "energy_meV_per_magnetic_atom": -5.7}, {"order": "spins opposed in none of the Co–Co pairs at 3.95 Å, all at 6.73 Å and all at 8.83 Å", "energy_meV_per_magnetic_atom": -0.8}, {"order": "parallel spins", "energy_meV_per_magnetic_atom": 0}]}, "structure": {"cell": {"a": 3.947, "b": 17.253, "c": 12.596}, "sites": [["Pb", "4a", 0, 0.1001, 0], ["Pb", "4a", 0, 0.1089, 0.3467], ["Co", "4a", 0, 0.4314, 0.2121], ["Pa", "4a", 0, 0.2008, 0.6357], ["S", "4a", 0, 0.0503, 0.6133], ["S", "4a", 0, 0.283, 0.9924], ["S", "4a", 0, 0.3061, 0.277], ["S", "4a", 0, 0.3565, 0.6563], ["S", "4a", 0, 0.4959, 0.3726]], "relaxed_in": "r²SCAN", "starting_structure": "a calculated one from the Alexandria database"}, "ground_state": {"method": "r²SCAN", "program": "dft", "energy_above_hull_meV_per_atom": 10}, "notes_on_the_results": {"notes": ["By their coarse meshes of k-points, the list's energies can be several meV off.", "Spins are opposed in all of the Co–Co pairs at 3.95 Å. The spins form alternating (110) layers, 3.8 Å apart.", "This is the lowest state found from ten collinear starts. The list's distances and energies, per Co, are from rougher runs with fewer k-points, on the structure relaxed from parallel spins. With the two compared states relaxed and with the full k-points, this state lies 7.0 meV per Co below parallel spins. The list leaves out further states, from −0.6 up."]}}